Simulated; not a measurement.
{"formula": "Cs3Pu2Br9", "space_group": "P-3m1", "property": "refractive index and optical absorption", "method": {"name": "r²SCAN+rVV10 by independent particles, moved to HSE06's gap, without excitons, local fields, phonons or spin–orbit coupling", "program": "dft", "known_error": "We have no test on magnets, and in our tests on 54 other crystals with direct gaps over 1.2 eV, it missed the refractive index measured below the gap by 3% on average."}, "notes": ["Spin–orbit coupling, which is left out, splits a partly filled f shell, and may change the gap and this spectrum markedly.", "The onsets share the error of HSE06's gap. We have no test on such magnets, and in our tests on four magnetic dioxides of actinides HSE06 missed the measured gap by 0.3 eV on average.", "The remaining notes are on the crystal's structure and ground state.", "A partly filled 5f shell has several states in r²SCAN, and a calculation can end in one that is up to 0.1 eV per atom above the lowest, with another gap and another ranking of the magnetic orders.", "r²SCAN puts the filled 5f levels of plutonium too high and the empty ones too low, so the real gap may be much wider than r²SCAN's, as it was by 1.5 to 2 eV in our tests of three dioxides.", "With spin–orbit coupling a gap in r²SCAN+rVV10 is usually too narrow, so it needn't be nearer the real one than the gap without.", "r²SCAN+rVV10 can choose the wrong magnetic order, or give one to a crystal that really has none."], "caution": "Some of these results are doubtful; see the notes after them.", "structure": {"cell": {"a": 7.891, "c": 9.869}, "sites": [["Cs", "1a", 0, 0, 0], ["Cs", "2d", "1/3", "2/3", 0.3518], ["Pu", "2d", "1/3", "2/3", 0.8123], ["Br", "3e", 0.5, 0, 0], ["Br", "6i", 0.1616, 0.8384, 0.6645]], "relaxed_in": "r²SCAN+rVV10", "starting_structure": "a calculated one, made by putting other elements into a structure from the Materials Project or the Crystallography Open Database and relaxing it with the learned potential PET-OMat"}, "values": {"refractive_index_at_long_wavelengths": 1.74, "electronic_permittivity": 3.04, "refractive_index_at_589_nm": 1.77, "birefringence_at_long_wavelengths": 0.006, "birefringence_at_589_nm": 0.007, "abbe_number": 38, "onset_of_direct_absorption_at_1_per_μm_eV": 3.58, "onset_above_band_gap_eV": 0.27, "onset_of_direct_absorption_at_10_per_μm_eV": 5.48, "direct_absorption_at_589_nm_per_μm": 0, "efficiency_of_an_ideal_solar_cell_0.5_μm_thick_by_direct_absorption_percent": 0.6}, "ground_state": {"method": "r²SCAN+rVV10", "program": "dft", "energy_above_hull_meV_per_atom": 24, "magnetic_order": "antiferromagnetic"}, "notes_on_the_results": {"notes": ["Every transition is moved up by 2.29 eV, which makes the least direct gap 3.36 eV, as in HSE06. The band gap in HSE06 is 3.31 eV, and without phonons nothing is absorbed between the two.", "The transition across r²SCAN+rVV10's least direct gap is forbidden or nearly so: its Kane energy 2|p|²/m is under 0.01 eV. No transition at that point up to 3.0 eV higher has a mean Kane energy of 1 eV.", "Some polarisation reaches 1 per μm at 3.56 eV, but from 4.26 to 4.99 eV none does, and only at 5.11 eV do they all. By axis, it is first reached at 3.58 eV across c and 3.67 eV along c. In between, the strongest absorption falls back to 0.00 per μm, at 4.48 eV.", "Up to 10 eV, the mean ε₂, smoothed by 0.1 eV, has peaks of 1.3 at 5.8 eV and 3.3 at 7.9 eV.", "The shift exceeds the gap that it corrects, so the strength of the absorption near the edge is uncertain. Where that absorption is strong, the index is uncertain too, even at long wavelengths. In a magnet one shift for all transitions is crude, and those within an ion's own shell, which colour many such crystals, are missing. Its magnetic order, with its orbitals, has less symmetry than the given structure, and so adds to any difference between polarisations. Domains, or warmth, would average that part out. With Pu, spin–orbit coupling could lower the edge by anything from almost nothing to about 1.2 eV, and no value from this spectrum is corrected for that. If p, d or f levels of Pu form a band edge, spin–orbit coupling mixes them, which can brighten a weak or forbidden transition, though not one that parity forbids, and can shrink the spread between polarisations. r²SCAN+rVV10 misplaces the f levels of Pu, so the transitions from or to them are unreliable.", "The order of its spins splits polarisations that the given structure makes alike, so the spread of the onsets is unsure, and the birefringence may owe something to that order.", "A weaker band lies below the main absorption, and the onset at 1 per μm may be either's.", "The remaining notes are on the crystal's structure and ground state.", "Another structure of this formula, one from Alexandria in space group R-3c, lies 16 meV per atom below the crystal.", "The ground state's moments on plutonium are the spins alone, without the orbital moments that spin–orbit coupling brings. The real moments on plutonium, and their order, may be quite different, or they may vanish.", "In its magnetic order, a distortion strains the crystal by up to 0.3% and shifts atoms by up to 0.05 Å, which is averaged out in the structure that is given."]}, "run_times": {"this_property": ["HSE06 single point with band energies, 2 runs (28 atoms, 9 k-points, bands at 7 k-points, spin-polarised): 25 to 36 min each on 32 vCPUs (Intel Xeon).", "PBEsol+U single point, 2 runs (28 atoms, 4 k-points, spin-polarised): 20 to 36 s each on 4 vCPUs (AMD EPYC).", "PBEsol+U search for the lowest filling of the orbitals (28 atoms, 4 k-points, spin-polarised, light settings): 2.1 min on 4 vCPUs (AMD EPYC).", "r²SCAN+rVV10 single point with independent-particle optics, 2 runs (28 atoms, 45 k-points, spin-polarised): 5.7 min (1 k-point for the optics, 96 empty bands) and 1.7 h (226 empty bands, k·p interpolation between the k-points) on 16 vCPUs (Intel Xeon).", "Together these used 62 vCPU-hours."]}}